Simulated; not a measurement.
{"formula": "La3Cu2Sn4", "space_group": "C2/m", "property": "optical response and colour of a metal", "method": {"name": "r²SCAN", "program": "dft", "known_error": "In our tests on 21 metals, its reflectance near 633 nm missed the measured one by 4 percentage points in the median, but by 19 to 28 in copper, TiN and AuAl₂, and in an earlier test by 38 in VN."}, "notes": ["The spectrum is that of independent particles, without local fields or spin–orbit coupling. The free electrons' damping isn't calculated, but taken as 0.1 eV. The transitions between bands are smeared by 0.1 eV, and their lifetimes, which would smooth peaks and dips, are left out.", "A reflectance is a flat surface's at normal incidence, and the colour is that of its mirror reflection in daylight. They and ε are means over polarisations. The film is free-standing and has that mean ε, and the sunlight is AM1.5G. The sphere is far smaller than the wavelength, and a value for a range is a mean over photon energy.", "r²SCAN puts the filled d bands of Cu too high, so any transitions from them begin too low, in a true metal by some tenths of an eV. r²SCAN misplaces the f levels of La, so the transitions from or to them are unreliable.", "The lowest plasmon is taken as the first energy at which ε₁ rises through zero with an ε₂ under 2, or under 5 if that zero is sharp. The strongest peak of energy loss can lie far higher. Over 8 eV ε₁ often grazes zero, so the plasmon can be many eV wide, and another zero could have counted. Its energy hasn't been tested against measurement."], "caution": "The crystal's structure or ground state is in some doubt; see the notes after the results.", "structure": {"cell": {"a": 11.571, "b": 4.662, "c": 8.979, "beta": 105.07}, "sites": [["La", "2a", 0, 0, 0], ["La", "4i", 0.367, 0, 0.3142], ["Cu", "4i", 0.3186, 0, 0.6414], ["Sn", "4i", 0.0882, 0, 0.3986], ["Sn", "4i", 0.2923, 0, 0.925]], "relaxed_in": "r²SCAN", "starting_structure": "a calculated one from the Alexandria database"}, "values": {"unscreened_plasma_energy_of_free_electrons_eV": 2.65, "least_unscreened_plasma_energy_over_polarisations_eV": 2.17, "polarisation_of_plasmon_and_onset": "in the direction in which the crystal conducts best", "lowest_plasmon_eV": 12.86, "interband_onset_eV": null, "reflectance_percent": {"450 nm": 50, "550 nm": 49, "633 nm": 53, "650 nm": 53}, "permittivity_at_633_nm": {"ε1": 3.2, "ε2": 21}, "interband_ε2": {"0.5 eV": 39, "0.75 eV": 30, "1 eV": 24, "1.25 eV": 23, "1.5 eV": 21, "2 eV": 21, "3 eV": 15, "5 eV": 9.2}, "colour_CIELAB": {"L*": 76, "a*": 2, "b*": 0, "C*": 3}, "sunlight_absorbed_by_an_opaque_piece_percent": 48, "daylight_through_a_10_nm_film_percent": 25, "width_of_hyperbolic_range_eV": 0.0, "absorption_of_a_small_sphere_in_water_um2_per_um3": {"400 to 700 nm": 14, "700 to 1350 nm": 4.9}, "mean_interband_ε2_from_800_to_2500_nm": 27}, "ground_state": {"method": "r²SCAN", "program": "dft", "energy_above_hull_meV_per_atom": 23, "magnetic_order": "none"}, "notes_on_the_results": {"notes": ["The free electrons' plasma energy is 2.65 eV (2.9 at 11° from a, 2.8 along b and 2.2 at 26° from c). The plasmon is given for light polarised in the direction in which the crystal conducts best. That polarisation's ε₁ first rises through zero at 0.39 eV, but with an ε₂ of 51 that is too damped to count as a plasmon. The lowest zero that is sharp, or has little loss, is the plasmon at 12.86 eV.", "Up to 8 eV, the mean ε₂ of the transitions between bands has a local peak of 40 at 0.5 eV. For light polarised in the direction in which the crystal conducts best, the ε₂ of the transitions between bands is already over 1 at 0.3 eV, the lowest energy that is looked at, so no onset is given. A clear window, in which it stays under 1 just above the plasmon, is looked for only where the plasmon lies under 5 eV.", "At 633 nm, by axis, ε is −1.4 + 24i at 22° from c, 4.7 + 20i along b and 6.2 + 21i at 37° from a. Depending on the polarisation, the reflectance runs from 50 to 57%, a contrast of 7 points.", "The absorption of a small sphere of it in water has no strong, clear peak between 0.5 and 5 eV, but rises to 59 μm² per μm³ by 5 eV. The sphere's plasmon needs ε₁ near −3.5 and a small ε₂.", "From 2.71 eV to 3.86 eV, ε₁ is negative for one polarisation and positive for another, and that is the widest of several such stretches. But to count as hyperbolic it has to be larger in size than ε₂ in both, and no such range is 0.05 eV wide. Within that stretch it comes nearest at 3.40 eV, where ε is −3.2 + 13i at 22° from c and 1.7 + 12i at 37° from a.", "The remaining notes are on the crystal's structure and ground state.", "Started from a learned potential's guess instead, DFT relaxes the crystal into another form, with space group C2/m and 26.74 Å³ per atom, which is 23 meV per atom lower.", "The crystal lies 23 meV per atom above another structure of this formula, one from Alexandria in space group C2/m too but with its atoms arranged differently."]}, "run_times": {"this_property": ["r²SCAN single point with independent-particle optics (9 atoms, 288 k-points, 144-point k-mesh for the optics, 166 bands, k·p interpolation between the k-points): 61 s on 16 vCPUs (AMD EPYC)."]}}